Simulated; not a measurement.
{"formula": "CaTiSb3", "space_group": "Pbcm", "property": "plasma frequency and Fermi velocity", "method": {"name": "r²SCAN+rVV10", "program": "The DFT code and BoltzTraP2 26.3.1", "known_error": "In our tests on 28 metals, its plasma frequencies missed the measured ones by 13% in the median and were mostly too high, most of all in the magnets Fe and FeSn, at 1.7 and 2.6 times the measured."}, "notes": ["These are the figures of the magnetic order that is given, and can change much with that order."], "caution": "Some of these results are doubtful; see the notes after them.", "structure": {"cell": {"a": 13.475, "b": 6.15, "c": 6.207}, "sites": [["Ca", "4d", 0.1854, 0.0097, 0.25], ["Ti", "4c", 0.5895, 0.25, 0], ["Sb", "4c", 0.9966, 0.25, 0], ["Sb", "4d", 0.2815, 0.4991, 0.25], ["Sb", "4d", 0.427, 0.1204, 0.25]], "relaxed_in": "r²SCAN+rVV10", "starting_structure": "a calculated one from the Alexandria database"}, "values": {"plasma_frequency_eV": null, "rms_fermi_velocity_1e5_m_per_s": null, "resistivity_times_mean_free_path_1e-16_ohm_m2": null, "spin_polarisation_of_current_percent": null}, "ground_state": {"method": "r²SCAN+rVV10", "program": "dft", "energy_above_hull_meV_per_atom": 34, "magnetic_order": "ferromagnetic", "kind_of_order_is_decided_in_this_method": false}, "notes_on_the_results": {"notes": ["The sums over the Fermi surface are at 300 K, without spin–orbit coupling. The plasma frequency is Drude's, unscreened. All electrons are taken to have one mean free path λ, which isn't calculated. Correlations that make electrons heavier are left out. The figures below failed a check, so they are only a guide, and aren't given as values.", "The plasma frequency is 3.73 eV along b, 3.71 along c and 0.92 along a, with a root mean square of 3.08. The root-mean-square velocity is 3.88 × 10⁵ m/s.", "The resistivity times λ is 18.1 × 10⁻¹⁶ Ω m² along c, 18.7 along b and 154 along a, with a harmonic mean of 26.0.", "The mean plasma frequency is 2.16 eV for the majority spin and 2.20 eV for the minority spin, which add in squares. In these sums the two spins have 0.34 and 0.29 states per eV and atom, with root-mean-square velocities of 3.70 and 4.08 × 10⁵ m/s. With one relaxation time, the current's spin polarisation is 2%, in favour of the minority spin.", "These figures aren't settled: between the two densest k-meshes that were used, the lowest, the middle and the highest plasma frequency differ by 0.01, 0.22 and 0.29 eV, and their root mean square by 7%.", "A check of the slopes at some points suggests that the interpolation makes the plasma frequency about 5% too low.", "The remaining notes are on the crystal's structure and ground state.", "The magnetic order is undecided, since the lowest states are too close to rank with confidence. DFT often gives a metal weak moments that the real one lacks, so this one's may not be real."]}, "run_times": {"this_property": ["r²SCAN+rVV10 single point with band energies, 37 runs (20 atoms, 196 k-points, spin-polarised): from 75 s (bands at 40 k-points) to 8.2 min (bands at 557 k-points) on 16 vCPUs (Intel Xeon), summing to 2.6 h.", "BoltzTraP2, band interpolation and Boltzmann transport, 5 runs (20 atoms): from 3 s (17 bands, 40 irreducible k-points) to 23 s (20 bands, 1,325 irreducible k-points) on 4 vCPUs (AMD EPYC), summing to 45 s.", "BoltzTraP2, band interpolation and Boltzmann transport, 2 runs (20 atoms, 20 bands): 52 s (3,495 irreducible k-points) and 5.4 min (9,460 irreducible k-points) on 32 vCPUs (AMD EPYC).", "Together these used 45 vCPU-hours."]}}